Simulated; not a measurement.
{"formula": "BaAl2Si2O8", "space_group": "P2_1/c", "property": "orbital make-up of the electronic states", "method": {"name": "r²SCAN, with Löwdin's projections of the states", "program": "our DFT code", "known_error": "In our tests on 61 crystals, our DFT code and VASP agreed within 0.05 eV on a centre and 1 point on a share nine times in ten, but another choice of orbitals often changes a share by 10 to 60% of itself, and typically moves a centre by 0.1 eV, or by 0.3 for an early metal's d and 0.7 for a metal's p."}, "notes": ["Our DFT code projects the states on free atoms' orbitals, made orthogonal by Löwdin's method, and our own script averages over energy, so counts and shares are approximate.", "A shell's centre is the mean energy of the middle 80% of its filled states, over all its element's atoms, and its marks are the means around their 10% and 90% points. Its count includes its share of the bonds, so a formally empty shell has one too.", "What a shell has below the lowest energy that is counted, as in the 2s bands of N, O and F, is left out, so its count can be short.", "Energies are from the valence-band top, and states are counted down to −12 eV, or −17 for Ba 5p. A shell may have gaps between its marks, so its centre is a mean and needn't be a level. Weight in a distant band can pull a mark far out, and the centre too.", "The shares of the highest filled and the lowest empty state are means over any states that are degenerate with them. Those within 0.3 eV can differ, since a flatter band nearby can outweigh that state.", "The empty d shell of Ba is projected on for the shares, and not for the counts.", "The d shell of Ba is wide enough to take in part of the neighbours' states, so its weight in the filled states can be too high.", "These states are calculated without spin–orbit coupling, which would split Ba 5p.", "The remaining notes are on the crystal's structure and ground state.", "The gap in r²SCAN is typically 20 to 30% too narrow, by our tests."], "caution": "Some of these results are doubtful; see the notes after them.", "structure": {"cell": {"a": 8.588, "b": 9.606, "c": 9.078, "beta": 90.17}, "sites": [["Ba", "4e", 0.249, 0.0887, 0.1028], ["Al", "4e", 0.0724, 0.6932, 0.0638], ["Al", "4e", 0.4306, 0.0785, 0.7246], ["Si", "4e", 0.0628, 0.0834, 0.7321], ["Si", "4e", 0.4409, 0.6988, 0.0684], ["O", "4e", 0.0039, 0.5727, 0.1945], ["O", "4e", 0.0456, 0.6364, 0.6315], ["O", "4e", 0.0502, 0.1849, 0.5905], ["O", "4e", 0.2408, 0.0885, 0.794], ["O", "4e", 0.265, 0.6646, 0.0199], ["O", "4e", 0.4404, 0.1846, 0.57], ["O", "4e", 0.4558, 0.6407, 0.6278], ["O", "4e", 0.4993, 0.5903, 0.1962]], "relaxed_in": "r²SCAN", "starting_structure": "a measured one from the Crystallography Open Database"}, "values": {"filled_shells": {"Ba 5p": {"electrons_per_atom": 5.9, "centre_eV": -10.05, "lower_mark_eV": -10.1, "upper_mark_eV": -9.2}, "Al 3p": {"electrons_per_atom": 0.7, "centre_eV": -3.34, "lower_mark_eV": -5.6, "upper_mark_eV": -1.3}, "Si 3p": {"electrons_per_atom": 0.9, "centre_eV": -3.79, "lower_mark_eV": -5.1, "upper_mark_eV": -1.8}, "O 2p": {"electrons_per_atom": 5.2, "centre_eV": -2.22, "lower_mark_eV": -5.3, "upper_mark_eV": -0.4}}, "shares_within_0.3_eV_of_the_valence_band_top_percent": {"O 2p": 97, "Ba 5d": 1, "Al 3p": 1, "the rest": 1}, "shares_within_0.3_eV_of_the_conduction_band_bottom_percent": {"Ba 5d": 3, "Al 3p": 2, "O 2p": 2, "Si 3p": 1, "the rest": 92}, "shares_of_the_highest_filled_state_percent": {"O 2p": 98, "Al 3p": 1, "the rest": 1}, "shares_of_the_lowest_empty_state_percent": {"Ba 5d": 3, "Al 3p": 1, "the rest": 96}}, "ground_state": {"method": "r²SCAN", "program": "our DFT code", "energy_above_hull_meV_per_atom": 0, "magnetic_order": "none"}, "notes_on_the_results": {"notes": ["The highest energy at which Ba 5p holds most of the states is −9.99 eV, and the next band begins 2.85 eV above that.", "The rest of the states lies in shells that aren't named, such as most elements' outer s, or in no orbital, as between the atoms. At the conduction-band bottom it is so large that the named shells are a poor description. Most metals' empty p shells aren't projected on, so their neighbours' counts and shares take in part of that weight."]}, "run_times": {"this_property": ["Our DFT code, r²SCAN single point with density of states, 2 runs (52 atoms, 3×3×3 k-mesh, 252-point k-mesh for the density of states): 1.9 min each on 16 vCPUs (AMD EPYC).", "Of these, the runs added for the analysis of the shells (methods run: r²SCAN) used 30 vCPU-minutes.", "Of these, the runs added for the analysis of the band edges (methods run: r²SCAN) used 31 vCPU-minutes.", "A calculation may also rest on runs that weren't added for it."]}}